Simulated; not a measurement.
{"material": "amorphous SiO₂/largely crystalline HfO₂ with an oxide layer of 75% W and 25% Lu", "family": "dipole layers between amorphous silica and largely crystalline hafnia", "design": {"dopant": "Lu", "codopant": "W", "share": 75}, "added_cations_1e14_per_cm2": {"Lu": 1.81, "W": 5.44}, "method": "Learned potentials made this structure. NEP89 quenched the two films, and PET-MAD relaxed them, and then, with every mass set to 25 u, melted the middle of the stack at 5000 K, held it at 3200 K for 4.5 ps, cooled it to 1400 K in 9 ps and then to 100 K, and relaxed it. r²SCAN at 500 eV (PAW, Γ point, dipole correction) then relaxed it for up to 12 steps, towards 0.12 eV/Å. Atoms tagged 0 stayed where the potentials put them, and those tagged 2 moved as one body. The undoped stacks' and crystalline oxides' values were calculated beforehand in the DFT code, with the same PAW files. A threshold shift is the vacuum step of a blank, which is the same stack with a layer of HfO₂, less this stack's.", "check_against_measurements": "This method missed its check: for six elements, differences between mean shifts were 0.32 V off, where 0.25 was allowed and predicting no change gives 0.44. That supports a large change's direction, and not its size. The other quantities are unchecked. No measured shift was compared for Lu. No measured shift was compared for W.", "limits": "There is no silicon channel, gate metal or fixed charge, and the layer was put at the interface by hand. The potentials have no explicit long-range electrostatics. PET-MAD's energies favour large dipoles more than r²SCAN's do, so it probably exaggerates differences between layers. The slab's free faces can set its gap. The melt's height is fixed by an assumed volume for each oxide, which the added thickness mostly repeats.", "note": "This is one small glass. Its step scatters from glass to glass by 0.6 to 1.2 V, depending on the layer, so only the mean of many is a prediction. A state's shares are as the DFT code divides it among the atoms, and another division would give other shares.", "zero_of_the_shifts": "The blank only adds HfO₂ to HfO₂, which should shift nothing, yet its vacuum step lies 0.26 ± 0.05 V from that of the stack with no layer, for an unknown cause. So the zero of these shifts is unsure by about that much, and those from the blank were mostly more negative than the measured ones. This layer's mean shift is negative from the blank and positive from the stack with no layer, so the calculation doesn't show which way it moves a threshold.", "threshold_shift_of_all_cells_V": {"mean": -0.038, "standard_error": 0.074, "cells": 126, "mean_from_the_stack_with_no_layer": 0.243}, "r2SCAN": {"vacuum_step_hafnia_less_silica_eV": -1.395, "slab_gap_eV": 3.0, "highest_filled_state_shares": {"O": 0.95, "Si": 0.0, "Hf": 0.04, "W": 0.0, "Lu": 0.0}, "lowest_empty_state_shares": {"O": 0.38, "Si": 0.01, "Hf": 0.03, "W": 0.58, "Lu": 0.0}, "threshold_shift_V": 0.1, "largest_force_left_eV_per_angstrom": 0.048, "dopants": {"Lu": {"effective_coordination_number": 5.83, "oxygen_bond_angstrom": 2.229, "share_of_its_oxygens_on_Si": 0.2, "share_of_its_oxygens_on_Hf": 0.5}, "W": {"effective_coordination_number": 4.27, "oxygen_bond_angstrom": 1.818, "share_of_its_oxygens_on_Si": 0.25, "share_of_its_oxygens_on_Hf": 0.29}}, "Si_O_Si_bridges": 42, "oxygens_on_one_Si": 12, "O_O_bonds": 0}, "structure_from_the_learned_potentials": {"cell_angstrom": [10.5, 10.5, 30.0], "elements": "O O Si O O O O Si O O O Si O O O Si O Si Si O O O O O O O Si O Si Si O O O Si O O Si O Si O Si O O O O Si O O Si O Si O O O O Si O O Si O O Si Si O O Si Si O Si Si O O O O Hf O O O O O O O O O Hf Hf O Hf Hf O O Hf O Hf O O O Hf O Hf Hf O O O O O O Hf Hf O O O Hf Hf O O Hf O Hf O O Hf O O O Hf O O O O Hf Hf O Hf O O O Hf O O O O Hf Hf O O W O O O O W O Lu O O O O O O W W O O W O W O Lu O O O O", "tags": "10001001100001100100101100100110101011111001100111110011100001001111001122121112221222121112211211212121222122111212121122221221111222112111212111111111111111111111111111111", "positions_angstrom": [[6.305, 9.014, 9.771], [10.329, 9.98, 5.325], [3.38, 1.358, 6.028], [6.757, 5.049, 8.222], [0.854, 9.326, 9.768], [6.169, 8.656, 5.524], [4.841, 9.188, 7.707], [2.581, 9.174, 13.691], [1.644, 10.009, 14.661], [3.032, 5.545, 5.099], [8.821, 7.913, 5.4], [7.364, 7.682, 6.068], [7.902, 3.769, 6.252], [8.535, 7.341, 10.046], [2.795, 2.471, 10.015], [0.332, 0.782, 6.143], [10.494, 8.426, 7.433], [4.028, 2.136, 9.049], [10.331, 9.633, 8.522], [9.469, 2.91, 8.249], [6.496, 1.036, 12.238], [4.723, 3.605, 8.849], [6.068, 5.235, 10.764], [4.97, 0.855, 9.518], [10.488, 4.592, 6.544], [1.016, 7.548, 5.134], [10.088, 3.686, 9.515], [3.54, 8.05, 5.762], [9.413, 3.357, 6.688], [6.803, 5.156, 12.258], [7.807, 0.118, 16.378], [0.295, 0.471, 7.746], [0.137, 2.477, 10.417], [10.304, 8.426, 5.803], [5.664, 5.367, 13.385], [1.853, 0.997, 5.707], [2.065, 9.631, 10.814], [8.062, 6.133, 12.253], [4.408, 4.309, 13.417], [9.287, 2.291, 16.05], [1.605, 2.207, 11.088], [9.912, 2.078, 5.821], [6.963, 6.157, 5.764], [6.654, 2.831, 10.206], [0.832, 4.636, 9.018], [3.625, 4.202, 5.866], [1.872, 6.428, 7.265], [2.064, 8.746, 12.195], [7.729, 8.445, 9.148], [3.512, 9.34, 10.065], [6.096, 4.22, 9.478], [1.58, 5.113, 16.209], [3.558, 1.579, 7.635], [3.666, 2.724, 5.176], [4.845, 3.07, 12.365], [4.894, 9.727, 9.255], [4.205, 3.632, 14.91], [4.324, 0.111, 5.561], [2.386, 6.914, 5.781], [5.187, 4.408, 6.233], [7.48, 7.823, 7.667], [9.104, 6.139, 10.986], [4.714, 9.126, 6.105], [2.556, 3.998, 7.089], [0.101, 6.125, 11.584], [8.842, 1.16, 17.156], [6.347, 2.61, 11.786], [1.597, 3.217, 12.325], [6.7, 4.818, 6.61], [1.29, 4.928, 7.501], [8.998, 4.699, 10.179], [8.786, 9.688, 9.018], [6.39, 5.739, 24.836], [1.14, 8.493, 23.076], [9.982, 3.491, 19.542], [1.132, 5.765, 22.884], [6.36, 9.444, 14.388], [2.863, 9.858, 21.269], [4.595, 2.393, 19.486], [4.644, 8.495, 23.064], [4.643, 0.52, 22.879], [6.39, 0.489, 24.832], [9.578, 7.128, 20.457], [2.888, 5.74, 24.83], [9.893, 9.613, 23.373], [8.138, 1.776, 24.469], [1.271, 7.518, 19.266], [8.139, 7.025, 24.466], [2.77, 3.31, 19.597], [3.18, 4.535, 21.162], [10.048, 4.189, 17.562], [4.64, 1.778, 24.463], [4.639, 3.244, 23.073], [4.66, 0.842, 20.801], [2.805, 1.843, 21.048], [9.89, 8.178, 24.901], [4.658, 9.92, 19.358], [8.224, 0.578, 20.73], [6.388, 8.18, 24.888], [4.646, 5.975, 20.8], [4.64, 7.03, 24.457], [9.795, 1.901, 20.844], [6.388, 2.93, 24.897], [5.92, 2.705, 17.28], [1.136, 3.241, 23.073], [9.887, 5.736, 24.836], [8.146, 8.49, 23.076], [1.107, 5.088, 12.952], [9.885, 4.36, 23.366], [9.887, 2.928, 24.894], [6.336, 7.221, 21.162], [8.128, 4.414, 19.364], [7.978, 5.931, 20.721], [2.886, 4.361, 23.366], [1.41, 2.3, 16.061], [2.893, 8.18, 24.887], [1.122, 0.742, 20.689], [9.893, 0.488, 24.845], [0.947, 6.218, 20.77], [1.566, 10.043, 19.026], [2.887, 2.929, 24.893], [2.893, 9.612, 23.362], [8.146, 0.514, 22.888], [4.641, 5.765, 22.88], [10.006, 9.874, 21.088], [1.138, 1.776, 24.465], [2.894, 0.488, 24.83], [1.186, 4.712, 19.511], [2.895, 7.103, 21.112], [5.152, 4.963, 18.904], [6.474, 3.239, 19.286], [6.39, 4.361, 23.367], [8.136, 3.237, 23.073], [1.137, 7.027, 24.465], [9.834, 4.697, 21.242], [6.282, 4.569, 21.169], [8.137, 5.764, 22.884], [2.921, 8.595, 19.699], [3.649, 0.965, 16.685], [6.382, 9.913, 21.289], [1.135, 0.518, 22.884], [7.053, 6.827, 18.828], [6.396, 9.613, 23.362], [6.268, 8.625, 19.681], [1.808, 0.629, 11.399], [1.128, 2.199, 19.156], [2.296, 6.792, 15.71], [7.361, 3.626, 12.525], [5.519, 1.477, 14.918], [4.012, 6.369, 16.598], [6.218, 8.032, 16.792], [0.215, 3.602, 16.017], [3.305, 7.958, 14.523], [10.055, 8.798, 19.015], [1.664, 8.071, 16.722], [6.556, 5.238, 16.56], [7.974, 9.649, 19.297], [6.624, 1.838, 20.721], [8.431, 8.086, 14.653], [4.545, 7.408, 19.142], [5.556, 0.283, 13.675], [4.347, 2.586, 16.457], [1.156, 6.668, 14.292], [8.986, 8.152, 17.225], [5.649, 6.275, 17.551], [3.32, 3.53, 17.541], [7.79, 8.748, 16.086], [10.106, 0.208, 17.497], [1.581, 0.131, 16.654], [8.308, 1.887, 18.561], [10.361, 4.267, 14.363], [3.895, 10.203, 13.285], [3.102, 5.176, 13.136]]}, "structure_after_r2SCAN": {"cell_angstrom": [10.5, 10.5, 30.0], "elements": "O O Si O O O O Si O O O Si O O O Si O Si Si O O O O O O O Si O Si Si O O O Si O O Si O Si O Si O O O O Si O O Si O Si O O O O Si O O Si O O Si Si O O Si Si O Si Si O O O O Hf O O O O O O O O O Hf Hf O Hf Hf O O Hf O Hf O O O Hf O Hf Hf O O O O O O Hf Hf O O O Hf Hf O O Hf O Hf O O Hf O O O Hf O O O O Hf Hf O Hf O O O Hf O O O O Hf Hf O O W O O O O W O Lu O O O O O O W W O O W O W O Lu O O O O", "tags": "10001001100001100100101100100110101011111001100111110011100001001111001122121112221222121112211211212121222122111212121122221221111222112111212111111111111111111111111111111", "positions_angstrom": [[6.317, 9.014, 9.77], [10.329, 9.98, 5.325], [3.38, 1.358, 6.028], [6.757, 5.049, 8.222], [0.854, 9.31, 9.754], [6.169, 8.656, 5.524], [4.841, 9.188, 7.707], [2.872, 9.074, 13.522], [2.024, 9.942, 14.534], [3.032, 5.545, 5.099], [8.821, 7.913, 5.4], [7.364, 7.682, 6.068], [7.902, 3.769, 6.252], [8.565, 7.351, 10.02], [2.801, 2.423, 9.997], [0.332, 0.782, 6.143], [10.494, 8.426, 7.433], [4.044, 2.128, 9.043], [10.331, 9.633, 8.522], [9.469, 2.91, 8.249], [6.755, 0.972, 12.034], [4.723, 3.605, 8.849], [6.148, 5.183, 10.747], [5.017, 0.865, 9.499], [10.488, 4.592, 6.544], [1.016, 7.548, 5.134], [10.112, 3.669, 9.51], [3.54, 8.05, 5.762], [9.413, 3.357, 6.688], [6.953, 5.09, 12.202], [8.167, 0.032, 16.087], [0.295, 0.471, 7.746], [0.152, 2.458, 10.416], [10.304, 8.426, 5.803], [5.835, 5.247, 13.347], [1.853, 0.997, 5.707], [2.088, 9.613, 10.769], [8.171, 6.112, 12.22], [4.575, 4.207, 13.253], [9.649, 2.205, 15.809], [1.621, 2.166, 11.075], [9.912, 2.078, 5.821], [6.963, 6.157, 5.764], [6.785, 2.811, 10.052], [0.865, 4.607, 9.017], [3.625, 4.202, 5.866], [1.872, 6.428, 7.265], [2.184, 8.668, 12.099], [7.741, 8.45, 9.14], [3.521, 9.37, 9.996], [6.122, 4.197, 9.446], [1.956, 5.021, 15.973], [3.558, 1.579, 7.635], [3.666, 2.724, 5.176], [5.028, 2.976, 12.202], [4.92, 9.739, 9.237], [4.366, 3.486, 14.708], [4.324, 0.111, 5.561], [2.386, 6.914, 5.781], [5.187, 4.408, 6.233], [7.48, 7.823, 7.667], [9.186, 6.158, 10.938], [4.714, 9.126, 6.105], [2.556, 3.998, 7.089], [0.204, 6.162, 11.479], [9.18, 1.066, 16.892], [6.535, 2.548, 11.632], [1.668, 3.199, 12.285], [6.7, 4.818, 6.61], [1.29, 4.928, 7.501], [9.048, 4.715, 10.153], [8.784, 9.703, 9.006], [6.78, 5.627, 24.557], [1.53, 8.381, 22.796], [10.366, 3.384, 19.288], [1.521, 5.653, 22.605], [6.709, 9.349, 14.11], [3.243, 9.733, 20.98], [4.98, 2.286, 19.237], [5.034, 8.382, 22.784], [5.032, 0.407, 22.599], [6.78, 0.376, 24.552], [9.954, 7.014, 20.189], [3.277, 5.628, 24.551], [10.282, 9.5, 23.094], [8.528, 1.664, 24.189], [1.645, 7.397, 19.013], [8.529, 6.912, 24.186], [3.149, 3.19, 19.362], [3.571, 4.431, 20.897], [10.417, 4.112, 17.336], [5.03, 1.665, 24.183], [5.028, 3.131, 22.794], [5.049, 0.725, 20.525], [3.184, 1.719, 20.791], [10.28, 8.065, 24.621], [5.049, 9.81, 19.083], [8.598, 0.46, 20.461], [6.778, 8.068, 24.608], [5.044, 5.863, 20.52], [5.029, 6.917, 24.178], [10.168, 1.78, 20.557], [6.777, 2.818, 24.618], [6.25, 2.629, 16.992], [1.526, 3.128, 22.793], [10.277, 5.623, 24.557], [8.536, 8.377, 22.796], [1.29, 5.132, 12.796], [10.275, 4.247, 23.086], [10.276, 2.816, 24.614], [6.721, 7.107, 20.877], [8.511, 4.286, 19.112], [8.364, 5.818, 20.444], [3.276, 4.249, 23.086], [1.776, 2.242, 15.785], [3.283, 8.067, 24.608], [1.504, 0.621, 20.415], [10.283, 0.375, 24.565], [1.333, 6.106, 20.505], [1.943, 9.926, 18.749], [3.277, 2.817, 24.613], [3.283, 9.5, 23.082], [8.535, 0.402, 22.608], [5.031, 5.652, 22.601], [10.391, 9.757, 20.805], [1.528, 1.664, 24.185], [3.284, 0.376, 24.55], [1.571, 4.589, 19.272], [3.294, 6.995, 20.828], [5.572, 4.86, 18.625], [6.863, 3.114, 18.995], [6.78, 4.249, 23.088], [8.526, 3.124, 22.794], [1.526, 6.914, 24.185], [10.218, 4.589, 20.975], [6.671, 4.459, 20.899], [8.527, 5.652, 22.604], [3.308, 8.466, 19.409], [3.986, 0.862, 16.593], [6.764, 9.794, 21.011], [1.525, 0.406, 22.604], [7.462, 6.726, 18.54], [6.786, 9.5, 23.083], [6.653, 8.518, 19.399], [1.808, 0.588, 11.398], [1.515, 2.077, 18.881], [2.676, 6.694, 15.505], [7.539, 3.558, 12.39], [5.716, 1.323, 14.698], [4.422, 6.247, 16.323], [6.615, 7.903, 16.468], [0.552, 3.532, 15.786], [3.646, 7.847, 14.281], [10.427, 8.677, 18.736], [2.116, 7.976, 16.551], [6.98, 5.119, 16.287], [8.351, 9.535, 19.027], [7.007, 1.719, 20.447], [8.849, 8.059, 14.336], [4.941, 7.295, 18.853], [5.829, 0.157, 13.432], [4.641, 2.481, 16.253], [1.438, 6.663, 14.153], [9.375, 8.072, 16.915], [6.068, 6.159, 17.267], [3.665, 3.473, 17.34], [8.178, 8.664, 15.776], [10.433, 0.13, 17.294], [1.931, 0.114, 16.502], [8.616, 1.786, 18.276], [10.584, 4.324, 14.226], [4.183, 10.055, 13.006], [3.302, 5.106, 12.931]]}, "run_times": ["melt and quench of 2 cells with the learned potential PET-MAD, 64 runs (173 atoms): 2,756 to 6,761 s each on 4 vCPUs (AMD EPYC, Intel Xeon).", "r²SCAN relaxation, 127 runs (173 atoms): 136 to 1,190 s each on 16 vCPUs (AMD EPYC, Intel Xeon).", "HSE06 single point, 4 runs (173 atoms): 491 to 932 s each on 16 vCPUs (AMD EPYC, Intel Xeon)."]}